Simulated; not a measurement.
{"series": "Ions by the loss of X from HfX2, in the gas", "what_changes": "the ligand X", "about": "These values are gathered from the members' own records, and the series may have further members that aren't given here. A pair of members is compared in the methods that have both. The methods disagree on it if two put it in opposite orders, each by more than any stated margin, and it's otherwise too close to tell if one is within that margin. Signs are counted likewise. A percentage is null where the mean size is within the margin. Agreement between methods doesn't show that they're right.", "quantities": [{"quantity": "the threshold at 0 K of dissociative attachment, with the electron on what is lost, in eV", "methods_and_checks": ["A threshold is the least energy that an electron has to bring for the parts at rest, with no barrier or resonance calculated, and a negative one means that the step gives out energy. Single points in PySCF, in a triple-zeta basis with diffuse functions (quadruple zeta for CCSD(T)), on ωB97X-D3(BJ) structures, with a shared spin–orbit shift and, unless the value is vertical, zero-point energy. A member may never have been made. Each ion has the lowest form that any start reached. Other isomers weren't searched for, and may lie lower. Thresholds of attachment aren't checked against measurements."], "members": [{"member": "e⁻ + HfCp2 → HfCp + Cp⁻ (X = Cp)", "note": "The singlet of HfCp2 lies too close to its triplet to be sure of its spin. In the reference determinant of B2GP-PLYP-D3(BJ), HfCp is a mixture of spins (⟨S²⟩ is 1.14, against 0.75 for a pure doublet), which makes B2GP-PLYP-D3(BJ) less sure.", "ωB97M-V": 2.73, "PBE0-D3(BJ)": 2.91, "r²SCAN-D4": 2.96, "B2GP-PLYP-D3(BJ)": 2.94}, {"member": "e⁻ + Hf(MeCp)2 → Hf(MeCp) + MeCp⁻ (X = MeCp, methylcyclopentadienyl)", "note": "The singlet of Hf(MeCp)2 lies too close to its triplet to be sure of its spin. In the reference determinant of B2GP-PLYP-D3(BJ), Hf(MeCp) is a mixture of spins (⟨S²⟩ is 1.13, against 0.75 for a pure doublet), which makes B2GP-PLYP-D3(BJ) less sure.", "ωB97M-V": 2.85, "PBE0-D3(BJ)": 3.01, "r²SCAN-D4": 3.03, "B2GP-PLYP-D3(BJ)": 3.08}, {"member": "e⁻ + HfH2 → HfH + H⁻ (X = H)", "note": "In ωB97M-V, HfH2 is a mixture of spins (⟨S²⟩ is 0.32, against 0.00 for a pure singlet), and no energy is corrected for that.", "ωB97M-V": 2.13, "PBE0-D3(BJ)": 2.33, "r²SCAN-D4": 2.3, "B2GP-PLYP-D3(BJ)": 2.31, "CCSD(T)": 2.11}, {"member": "e⁻ + HfMe2 → HfMe + CH3⁻ (X = Me)", "ωB97M-V": 2.98, "PBE0-D3(BJ)": 3.14, "r²SCAN-D4": 3.14, "B2GP-PLYP-D3(BJ)": 3.07, "CCSD(T)": 2.99}, {"member": "e⁻ + HfF2 → HfF + F⁻ (X = F)", "ωB97M-V": 3.37, "PBE0-D3(BJ)": 3.36, "r²SCAN-D4": 3.57, "B2GP-PLYP-D3(BJ)": 3.4, "CCSD(T)": 3.46}, {"member": "e⁻ + HfCl2 → HfCl + Cl⁻ (X = Cl)", "note": "In the reference determinant of CCSD(T), HfCl2 is a mixture of spins (⟨S²⟩ is 0.51, against 0.00 for a pure singlet), which makes CCSD(T) and B2GP-PLYP-D3(BJ) less sure. In the reference determinant of B2GP-PLYP-D3(BJ), HfCl is a mixture of spins (⟨S²⟩ is 0.90, against 0.75 for a pure doublet), which makes B2GP-PLYP-D3(BJ) less sure.", "ωB97M-V": 1.67, "PBE0-D3(BJ)": 1.73, "r²SCAN-D4": 1.83, "B2GP-PLYP-D3(BJ)": 1.73, "CCSD(T)": 1.63}, {"member": "e⁻ + HfBr2 → HfBr + Br⁻ (X = Br)", "note": "In ωB97M-V, HfBr2 is a mixture of spins (⟨S²⟩ is 0.19, against 0.00 for a pure singlet), and no energy is corrected for that. In the reference determinant of B2GP-PLYP-D3(BJ), HfBr is a mixture of spins (⟨S²⟩ is 0.94, against 0.75 for a pure doublet), which makes B2GP-PLYP-D3(BJ) less sure.", "ωB97M-V": 1.3, "PBE0-D3(BJ)": 1.36, "r²SCAN-D4": 1.45, "B2GP-PLYP-D3(BJ)": 1.41, "CCSD(T)": 1.24}, {"member": "e⁻ + HfI2 → HfI + I⁻ (X = I)", "note": "In ωB97M-V, HfI2 is a mixture of spins (⟨S²⟩ is 0.25, against 0.00 for a pure singlet), and no energy is corrected for that. In the reference determinant of B2GP-PLYP-D3(BJ), HfI is a mixture of spins (⟨S²⟩ is 1.01, against 0.75 for a pure doublet), which makes B2GP-PLYP-D3(BJ) less sure.", "ωB97M-V": 0.8, "PBE0-D3(BJ)": 0.9, "r²SCAN-D4": 0.96, "B2GP-PLYP-D3(BJ)": 1.02, "CCSD(T)": 0.75}, {"member": "e⁻ + Hf(NCO)2 → Hf(NCO) + NCO⁻ (X = NCO, isocyanato)", "ωB97M-V": 1.85, "PBE0-D3(BJ)": 1.96, "r²SCAN-D4": 2.05, "B2GP-PLYP-D3(BJ)": 1.97, "CCSD(T)": 1.82}, {"member": "e⁻ + Hf(NH2)2 → Hf(NH2) + NH2⁻ (X = NH2, amido)", "ωB97M-V": 3.75, "PBE0-D3(BJ)": 3.81, "r²SCAN-D4": 3.64, "B2GP-PLYP-D3(BJ)": 3.83, "CCSD(T)": 3.75}, {"member": "e⁻ + Hf(NMe2)2 → Hf(NMe2) + NMe2⁻ (X = NMe2, dimethylamido)", "ωB97M-V": 3.42, "PBE0-D3(BJ)": 3.42, "r²SCAN-D4": 3.29, "B2GP-PLYP-D3(BJ)": 3.55, "CCSD(T)": 3.55}, {"member": "e⁻ + Hf(NEtMe)2 → Hf(NEtMe) + NEtMe⁻ (X = NEtMe, ethylmethylamido)", "ωB97M-V": 3.21, "PBE0-D3(BJ)": 3.19, "r²SCAN-D4": 3.03, "B2GP-PLYP-D3(BJ)": 3.38}, {"member": "e⁻ + Hf(NEt2)2 → Hf(NEt2) + NEt2⁻ (X = NEt2, diethylamido)", "ωB97M-V": 3.07, "PBE0-D3(BJ)": 3.05, "r²SCAN-D4": 2.88, "B2GP-PLYP-D3(BJ)": 3.24}, {"member": "e⁻ + Hf(OH)2 → Hf(OH) + OH⁻ (X = OH, hydroxo)", "ωB97M-V": 3.9, "PBE0-D3(BJ)": 3.88, "r²SCAN-D4": 3.75, "B2GP-PLYP-D3(BJ)": 3.94, "CCSD(T)": 3.89}, {"member": "e⁻ + Hf(OMe)2 → Hf(OMe) + OCH3⁻ (X = OMe, methoxo)", "ωB97M-V": 3.66, "PBE0-D3(BJ)": 3.59, "r²SCAN-D4": 3.43, "B2GP-PLYP-D3(BJ)": 3.8, "CCSD(T)": 3.72}, {"member": "e⁻ + Hf(OEt)2 → Hf(OEt) + OEt⁻ (X = OEt, ethoxo)", "ωB97M-V": 3.56, "PBE0-D3(BJ)": 3.51, "r²SCAN-D4": 3.35, "B2GP-PLYP-D3(BJ)": 3.69, "CCSD(T)": 3.63}, {"member": "e⁻ + Hf(OiPr)2 → Hf(OiPr) + OiPr⁻ (X = OiPr, isopropoxo)", "ωB97M-V": 3.5, "PBE0-D3(BJ)": 3.44, "r²SCAN-D4": 3.26, "B2GP-PLYP-D3(BJ)": 3.63}, {"member": "e⁻ + Hf(OtBu)2 → Hf(OtBu) + OtBu⁻ (X = OtBu, tert-butoxo)", "ωB97M-V": 3.52, "PBE0-D3(BJ)": 3.48, "r²SCAN-D4": 3.29, "B2GP-PLYP-D3(BJ)": 3.67}, {"member": "e⁻ + Hf(SH)2 → Hf(SH) + SH⁻ (X = SH, sulfanyl)", "note": "In the reference determinant of B2GP-PLYP-D3(BJ), Hf(SH) is a mixture of spins (⟨S²⟩ is 0.94, against 0.75 for a pure doublet), which makes B2GP-PLYP-D3(BJ) less sure.", "ωB97M-V": 1.81, "PBE0-D3(BJ)": 1.9, "r²SCAN-D4": 1.93, "B2GP-PLYP-D3(BJ)": 1.99, "CCSD(T)": 1.86}], "agreement": {"margin": 0.05, "all methods": {"on_each_member's_sign": {"agree": 19, "disagree": 0}, "on_each_pair's_order": {"agree": 153, "disagree": 9, "too_close_to_tell": 9}}, "PBE0-D3(BJ) against ωB97M-V": {"on_each_member's_sign": {"agree": 19, "disagree": 0}, "on_each_pair's_order": {"agree": 163, "disagree": 1, "too_close_to_tell": 7}, "mean_difference": 0.0468, "mean_absolute_difference_as_percent_of_the_mean_size": 2.8, "mean_absolute_difference_in_changes_between_members_as_percent_of_their_mean_size": 9.7}, "r²SCAN-D4 against ωB97M-V": {"on_each_member's_sign": {"agree": 19, "disagree": 0}, "on_each_pair's_order": {"agree": 156, "disagree": 8, "too_close_to_tell": 7}, "mean_difference": 0.00316, "mean_absolute_difference_as_percent_of_the_mean_size": 6.4, "mean_absolute_difference_in_changes_between_members_as_percent_of_their_mean_size": 20.1}, "B2GP-PLYP-D3(BJ) against ωB97M-V": {"on_each_member's_sign": {"agree": 19, "disagree": 0}, "on_each_pair's_order": {"agree": 164, "disagree": 0, "too_close_to_tell": 7}, "mean_difference": 0.135, "mean_absolute_difference_as_percent_of_the_mean_size": 4.8, "mean_absolute_difference_in_changes_between_members_as_percent_of_their_mean_size": 6.5}, "CCSD(T) against ωB97M-V": {"on_each_member's_sign": {"agree": 13, "disagree": 0}, "on_each_pair's_order": {"agree": 75, "disagree": 0, "too_close_to_tell": 3}, "mean_difference": 0.0154, "mean_absolute_difference_as_percent_of_the_mean_size": 1.8, "mean_absolute_difference_in_changes_between_members_as_percent_of_their_mean_size": 5.6}}}, {"quantity": "the threshold at 0 K of dissociative ionisation, in eV", "methods_and_checks": ["A threshold is the least energy that an electron has to bring for the parts at rest, with no barrier or resonance calculated, and a negative one means that the step gives out energy. Single points in PySCF, in a triple-zeta basis with diffuse functions (quadruple zeta for CCSD(T)), on ωB97X-D3(BJ) structures, with a shared spin–orbit shift and, unless the value is vertical, zero-point energy. A member may never have been made. Each ion has the lowest form that any start reached. Other isomers weren't searched for, and may lie lower. The check that follows covers only the members that are marked as within it. On 16 measured thresholds of dissociative ionisation (of halomethanes, three hydrides and three carbonyls), ωB97M-V is off by a mean of 0.25 eV (2.1%), which passes the limit of 3% that was set beforehand, as do its trends."], "members": [{"member": "e⁻ + HfCp2 → HfCp⁺ + Cp + 2 e⁻ (X = Cp)", "note": "The methods disagree on the spin of HfCp⁺: the triplet is lower in PBE0-D3(BJ) and r²SCAN-D4, by up to 0.08 eV. The relaxed HfCp⁺ is taken as the singlet in every method. The singlet of HfCp2 lies too close to its triplet to be sure of its spin. Its own record has more doubts.", "ωB97M-V": 10.48, "PBE0-D3(BJ)": 10.55, "r²SCAN-D4": 10.55, "B2GP-PLYP-D3(BJ)": 10.71}, {"member": "e⁻ + Hf(MeCp)2 → Hf(MeCp)⁺ + MeCp + 2 e⁻ (X = MeCp, methylcyclopentadienyl)", "note": "The methods disagree on the spin of Hf(MeCp)⁺: the triplet is lower in PBE0-D3(BJ) and r²SCAN-D4, by up to 0.07 eV. The relaxed Hf(MeCp)⁺ is taken as the singlet in every method. The singlet of Hf(MeCp)2 lies too close to its triplet to be sure of its spin. Its own record has more doubts.", "ωB97M-V": 10.32, "PBE0-D3(BJ)": 10.35, "r²SCAN-D4": 10.32, "B2GP-PLYP-D3(BJ)": 10.56}, {"member": "e⁻ + HfH2 → HfH⁺ + H + 2 e⁻ (X = H)", "note": "In ωB97M-V, HfH2 is a mixture of spins (⟨S²⟩ is 0.32, against 0.00 for a pure singlet), and no energy is corrected for that. In ωB97M-V, HfH⁺ is a mixture of spins (⟨S²⟩ is 0.50, against 0.00 for a pure singlet), and no energy is corrected for that.", "ωB97M-V": 9.66, "PBE0-D3(BJ)": 9.66, "r²SCAN-D4": 9.76, "B2GP-PLYP-D3(BJ)": 9.56, "CCSD(T)": 9.69}, {"member": "e⁻ + HfMe2 → HfMe⁺ + CH3 + 2 e⁻ (X = Me)", "note": "In ωB97M-V, HfMe⁺ is a mixture of spins (⟨S²⟩ is 0.33, against 0.00 for a pure singlet), and no energy is corrected for that.", "ωB97M-V": 9.4, "PBE0-D3(BJ)": 9.41, "r²SCAN-D4": 9.31, "B2GP-PLYP-D3(BJ)": 9.4, "CCSD(T)": 9.51}, {"member": "e⁻ + HfF2 → HfF⁺ + F + 2 e⁻ (X = F)", "note": "In ωB97M-V, HfF⁺ is a mixture of spins (⟨S²⟩ is 0.38, against 0.00 for a pure singlet), and no energy is corrected for that.", "ωB97M-V": 13.86, "PBE0-D3(BJ)": 13.7, "r²SCAN-D4": 13.87, "B2GP-PLYP-D3(BJ)": 13.9, "CCSD(T)": 14.02}, {"member": "e⁻ + HfCl2 → HfCl⁺ + Cl + 2 e⁻ (X = Cl)", "note": "In the reference determinant of CCSD(T), HfCl2 is a mixture of spins (⟨S²⟩ is 0.51, against 0.00 for a pure singlet), which makes CCSD(T) and B2GP-PLYP-D3(BJ) less sure. In ωB97M-V, HfCl⁺ is a mixture of spins (⟨S²⟩ is 0.39, against 0.00 for a pure singlet), and no energy is corrected for that.", "ωB97M-V": 12.24, "PBE0-D3(BJ)": 12.17, "r²SCAN-D4": 12.23, "B2GP-PLYP-D3(BJ)": 12.21, "CCSD(T)": 12.23}, {"member": "e⁻ + HfBr2 → HfBr⁺ + Br + 2 e⁻ (X = Br)", "note": "In ωB97M-V, HfBr2 is a mixture of spins (⟨S²⟩ is 0.19, against 0.00 for a pure singlet), and no energy is corrected for that. In ωB97M-V, HfBr⁺ is a mixture of spins (⟨S²⟩ is 0.40, against 0.00 for a pure singlet), and no energy is corrected for that.", "ωB97M-V": 11.45, "PBE0-D3(BJ)": 11.46, "r²SCAN-D4": 11.53, "B2GP-PLYP-D3(BJ)": 11.53, "CCSD(T)": 11.51}, {"member": "e⁻ + HfI2 → HfI⁺ + I + 2 e⁻ (X = I)", "note": "The spin–orbit shift, which is only rough for a transition metal's ions, is 0.33 eV for this value. In ωB97M-V, HfI2 is a mixture of spins (⟨S²⟩ is 0.25, against 0.00 for a pure singlet), and no energy is corrected for that. Its own record has more doubts.", "ωB97M-V": 10.57, "PBE0-D3(BJ)": 10.6, "r²SCAN-D4": 10.6, "B2GP-PLYP-D3(BJ)": 10.68, "CCSD(T)": 10.57}, {"member": "e⁻ + Hf(NCO)2 → Hf(NCO)⁺ + NCO + 2 e⁻ (X = NCO, isocyanato)", "note": "In ωB97M-V, Hf(NCO)⁺ is a mixture of spins (⟨S²⟩ is 0.25, against 0.00 for a pure singlet), and no energy is corrected for that.", "ωB97M-V": 12.03, "PBE0-D3(BJ)": 12.02, "r²SCAN-D4": 11.99, "B2GP-PLYP-D3(BJ)": 12.26, "CCSD(T)": 12.19}, {"member": "e⁻ + Hf(NH2)2 → Hf(NH2)⁺ + NH2 + 2 e⁻ (X = NH2, amido)", "note": "In ωB97M-V, Hf(NH2)⁺ is a mixture of spins (⟨S²⟩ is 0.18, against 0.00 for a pure singlet), and no energy is corrected for that.", "ωB97M-V": 10.67, "PBE0-D3(BJ)": 10.6, "r²SCAN-D4": 10.39, "B2GP-PLYP-D3(BJ)": 10.75, "CCSD(T)": 10.79}, {"member": "e⁻ + Hf(NMe2)2 → Hf(NMe2)⁺ + NMe2 + 2 e⁻ (X = NMe2, dimethylamido)", "note": "In the reference determinant of CCSD(T), Hf(NMe2)⁺ is a mixture of spins (⟨S²⟩ is 0.42, against 0.00 for a pure singlet), which makes CCSD(T) less sure.", "ωB97M-V": 9.78, "PBE0-D3(BJ)": 9.71, "r²SCAN-D4": 9.57, "B2GP-PLYP-D3(BJ)": 9.82, "CCSD(T)": 9.99}, {"member": "e⁻ + Hf(NEtMe)2 → Hf(NEtMe)⁺ + NEtMe + 2 e⁻ (X = NEtMe, ethylmethylamido)", "ωB97M-V": 9.59, "PBE0-D3(BJ)": 9.49, "r²SCAN-D4": 9.32, "B2GP-PLYP-D3(BJ)": 9.69}, {"member": "e⁻ + Hf(NEt2)2 → Hf(NEt2)⁺ + NEt2 + 2 e⁻ (X = NEt2, diethylamido)", "ωB97M-V": 9.48, "PBE0-D3(BJ)": 9.35, "r²SCAN-D4": 9.18, "B2GP-PLYP-D3(BJ)": 9.57}, {"member": "e⁻ + Hf(OH)2 → Hf(OH)⁺ + OH + 2 e⁻ (X = OH, hydroxo)", "note": "In ωB97M-V, Hf(OH)⁺ is a mixture of spins (⟨S²⟩ is 0.22, against 0.00 for a pure singlet), and no energy is corrected for that.", "ωB97M-V": 12.03, "PBE0-D3(BJ)": 11.88, "r²SCAN-D4": 11.74, "B2GP-PLYP-D3(BJ)": 12.12, "CCSD(T)": 12.17}, {"member": "e⁻ + Hf(OMe)2 → Hf(OMe)⁺ + OCH3 + 2 e⁻ (X = OMe, methoxo)", "note": "In the reference determinant of CCSD(T), Hf(OMe)⁺ is a mixture of spins (⟨S²⟩ is 0.44, against 0.00 for a pure singlet), which makes CCSD(T) less sure.", "ωB97M-V": 11.23, "PBE0-D3(BJ)": 11.09, "r²SCAN-D4": 10.92, "B2GP-PLYP-D3(BJ)": 11.33, "CCSD(T)": 11.41}, {"member": "e⁻ + Hf(OEt)2 → Hf(OEt)⁺ + OEt + 2 e⁻ (X = OEt, ethoxo)", "note": "In the reference determinant of CCSD(T), Hf(OEt)⁺ is a mixture of spins (⟨S²⟩ is 0.42, against 0.00 for a pure singlet), which makes CCSD(T) less sure. OEt keeps 1 imaginary mode, of up to 64i cm⁻¹, which pushing the atoms that way didn't remove.", "ωB97M-V": 11.12, "PBE0-D3(BJ)": 11.0, "r²SCAN-D4": 10.85, "B2GP-PLYP-D3(BJ)": 11.22, "CCSD(T)": 11.33}, {"member": "e⁻ + Hf(OiPr)2 → Hf(OiPr)⁺ + OiPr + 2 e⁻ (X = OiPr, isopropoxo)", "ωB97M-V": 11.16, "PBE0-D3(BJ)": 11.02, "r²SCAN-D4": 10.86, "B2GP-PLYP-D3(BJ)": 11.25}, {"member": "e⁻ + Hf(SH)2 → Hf(SH)⁺ + SH + 2 e⁻ (X = SH, sulfanyl)", "note": "In ωB97M-V, Hf(SH)⁺ is a mixture of spins (⟨S²⟩ is 0.34, against 0.00 for a pure singlet), and no energy is corrected for that.", "ωB97M-V": 10.76, "PBE0-D3(BJ)": 10.72, "r²SCAN-D4": 10.71, "B2GP-PLYP-D3(BJ)": 10.82, "CCSD(T)": 10.86}], "agreement": {"margin": 0.05, "all methods": {"on_each_member's_sign": {"agree": 18, "disagree": 0}, "on_each_pair's_order": {"agree": 142, "disagree": 5, "too_close_to_tell": 6}}, "PBE0-D3(BJ) against ωB97M-V": {"on_each_member's_sign": {"agree": 18, "disagree": 0}, "on_each_pair's_order": {"agree": 146, "disagree": 1, "too_close_to_tell": 6}, "mean_difference": -0.0583, "mean_absolute_difference_as_percent_of_the_mean_size": 0.7, "mean_absolute_difference_in_changes_between_members_as_percent_of_their_mean_size": 6.5}, "r²SCAN-D4 against ωB97M-V": {"on_each_member's_sign": {"agree": 18, "disagree": 0}, "on_each_pair's_order": {"agree": 145, "disagree": 4, "too_close_to_tell": 4}, "mean_difference": -0.118, "mean_absolute_difference_as_percent_of_the_mean_size": 1.4, "mean_absolute_difference_in_changes_between_members_as_percent_of_their_mean_size": 13.6}, "B2GP-PLYP-D3(BJ) against ωB97M-V": {"on_each_member's_sign": {"agree": 18, "disagree": 0}, "on_each_pair's_order": {"agree": 146, "disagree": 1, "too_close_to_tell": 6}, "mean_difference": 0.0861, "mean_absolute_difference_as_percent_of_the_mean_size": 0.9, "mean_absolute_difference_in_changes_between_members_as_percent_of_their_mean_size": 7.1}, "CCSD(T) against ωB97M-V": {"on_each_member's_sign": {"agree": 13, "disagree": 0}, "on_each_pair's_order": {"agree": 76, "disagree": 0, "too_close_to_tell": 2}, "mean_difference": 0.113, "mean_absolute_difference_as_percent_of_the_mean_size": 1.0, "mean_absolute_difference_in_changes_between_members_as_percent_of_their_mean_size": 6.2}}}, {"quantity": "the threshold at 0 K of dissociative attachment, with the electron on what remains, in eV", "methods_and_checks": ["A threshold is the least energy that an electron has to bring for the parts at rest, with no barrier or resonance calculated, and a negative one means that the step gives out energy. Single points in PySCF, in a triple-zeta basis with diffuse functions (quadruple zeta for CCSD(T)), on ωB97X-D3(BJ) structures, with a shared spin–orbit shift and, unless the value is vertical, zero-point energy. A member may never have been made. Each ion has the lowest form that any start reached. Other isomers weren't searched for, and may lie lower. Thresholds of attachment aren't checked against measurements."], "members": [{"member": "e⁻ + HfCp2 → HfCp⁻ + Cp (X = Cp)", "note": "The singlet of HfCp2 lies too close to its triplet to be sure of its spin. In the reference determinant of B2GP-PLYP-D3(BJ), HfCp⁻ is a mixture of spins (⟨S²⟩ is 2.36, against 2.00 for a pure triplet), which makes B2GP-PLYP-D3(BJ) less sure.", "ωB97M-V": 4.28, "PBE0-D3(BJ)": 4.15, "r²SCAN-D4": 4.12, "B2GP-PLYP-D3(BJ)": 4.48}, {"member": "e⁻ + Hf(MeCp)2 → Hf(MeCp)⁻ + MeCp (X = MeCp, methylcyclopentadienyl)", "note": "The singlet of Hf(MeCp)2 lies too close to its triplet to be sure of its spin. The singlet of Hf(MeCp)⁻ lies too close to its triplet to be sure of its spin. Its own record has more doubts.", "ωB97M-V": 4.24, "PBE0-D3(BJ)": 4.1, "r²SCAN-D4": 4.02, "B2GP-PLYP-D3(BJ)": 4.45}, {"member": "e⁻ + HfH2 → HfH⁻ + H (X = H)", "note": "In ωB97M-V, HfH2 is a mixture of spins (⟨S²⟩ is 0.32, against 0.00 for a pure singlet), and no energy is corrected for that.", "ωB97M-V": 2.67, "PBE0-D3(BJ)": 2.46, "r²SCAN-D4": 2.47, "B2GP-PLYP-D3(BJ)": 2.58, "CCSD(T)": 2.53}, {"member": "e⁻ + HfMe2 → HfMe⁻ + CH3 (X = Me)", "ωB97M-V": 3.05, "PBE0-D3(BJ)": 2.85, "r²SCAN-D4": 2.72, "B2GP-PLYP-D3(BJ)": 2.99, "CCSD(T)": 2.93}, {"member": "e⁻ + HfF2 → HfF⁻ + F (X = F)", "ωB97M-V": 6.72, "PBE0-D3(BJ)": 6.36, "r²SCAN-D4": 6.56, "B2GP-PLYP-D3(BJ)": 6.71, "CCSD(T)": 6.69}, {"member": "e⁻ + HfCl2 → HfCl⁻ + Cl (X = Cl)", "note": "In the reference determinant of CCSD(T), HfCl2 is a mixture of spins (⟨S²⟩ is 0.51, against 0.00 for a pure singlet), which makes CCSD(T) and B2GP-PLYP-D3(BJ) less sure.", "ωB97M-V": 4.93, "PBE0-D3(BJ)": 4.74, "r²SCAN-D4": 4.8, "B2GP-PLYP-D3(BJ)": 4.88, "CCSD(T)": 4.78}, {"member": "e⁻ + HfBr2 → HfBr⁻ + Br (X = Br)", "note": "In ωB97M-V, HfBr2 is a mixture of spins (⟨S²⟩ is 0.19, against 0.00 for a pure singlet), and no energy is corrected for that.", "ωB97M-V": 3.98, "PBE0-D3(BJ)": 3.92, "r²SCAN-D4": 3.99, "B2GP-PLYP-D3(BJ)": 4.06, "CCSD(T)": 3.91}, {"member": "e⁻ + HfI2 → HfI⁻ + I (X = I)", "note": "The spin–orbit shift, which is only rough for a transition metal's ions, is 0.39 eV for this value. In ωB97M-V, HfI2 is a mixture of spins (⟨S²⟩ is 0.25, against 0.00 for a pure singlet), and no energy is corrected for that.", "ωB97M-V": 2.92, "PBE0-D3(BJ)": 2.94, "r²SCAN-D4": 2.95, "B2GP-PLYP-D3(BJ)": 3.11, "CCSD(T)": 2.87}, {"member": "e⁻ + Hf(NCO)2 → Hf(NCO)⁻ + NCO (X = NCO, isocyanato)", "ωB97M-V": 4.92, "PBE0-D3(BJ)": 4.76, "r²SCAN-D4": 4.71, "B2GP-PLYP-D3(BJ)": 5.1, "CCSD(T)": 4.89}, {"member": "e⁻ + Hf(OH)2 → Hf(OH)⁻ + OH (X = OH, hydroxo)", "note": "In ωB97M-V, Hf(OH)⁻ slid away from the electronic state that it started in.", "ωB97M-V": 5.77, "PBE0-D3(BJ)": 5.37, "r²SCAN-D4": 5.17, "B2GP-PLYP-D3(BJ)": 5.8, "CCSD(T)": 5.72}, {"member": "e⁻ + Hf(SH)2 → Hf(SH)⁻ (rearranged) + SH (X = SH, sulfanyl)", "note": "Hf(SH)⁻ has 1 stretched or broken S–H bond (3.62 Å) and 1 new Hf–H contact at a bonding distance (1.92 Å). So this value isn't comparable with an intact ion's.", "ωB97M-V": 1.42, "PBE0-D3(BJ)": 1.38, "r²SCAN-D4": 1.25, "B2GP-PLYP-D3(BJ)": 1.34, "CCSD(T)": 1.17}], "agreement": {"margin": 0.05, "all methods": {"on_each_member's_sign": {"agree": 11, "disagree": 0}, "on_each_pair's_order": {"agree": 51, "disagree": 2, "too_close_to_tell": 2}}, "PBE0-D3(BJ) against ωB97M-V": {"on_each_member's_sign": {"agree": 11, "disagree": 0}, "on_each_pair's_order": {"agree": 52, "disagree": 1, "too_close_to_tell": 2}, "mean_difference": -0.17, "mean_absolute_difference_as_percent_of_the_mean_size": 4.3, "mean_absolute_difference_in_changes_between_members_as_percent_of_their_mean_size": 8.2}, "r²SCAN-D4 against ωB97M-V": {"on_each_member's_sign": {"agree": 11, "disagree": 0}, "on_each_pair's_order": {"agree": 51, "disagree": 1, "too_close_to_tell": 3}, "mean_difference": -0.195, "mean_absolute_difference_as_percent_of_the_mean_size": 4.9, "mean_absolute_difference_in_changes_between_members_as_percent_of_their_mean_size": 10.0}, "B2GP-PLYP-D3(BJ) against ωB97M-V": {"on_each_member's_sign": {"agree": 11, "disagree": 0}, "on_each_pair's_order": {"agree": 52, "disagree": 1, "too_close_to_tell": 2}, "mean_difference": 0.0545, "mean_absolute_difference_as_percent_of_the_mean_size": 2.6, "mean_absolute_difference_in_changes_between_members_as_percent_of_their_mean_size": 8.0}, "CCSD(T) against ωB97M-V": {"on_each_member's_sign": {"agree": 9, "disagree": 0}, "on_each_pair's_order": {"agree": 35, "disagree": 0, "too_close_to_tell": 1}, "mean_difference": -0.0989, "mean_absolute_difference_as_percent_of_the_mean_size": 2.4, "mean_absolute_difference_in_changes_between_members_as_percent_of_their_mean_size": 4.1}}}]}